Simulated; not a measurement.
{"formula": "Cu(IO3)2", "space_group": "P2_1", "property": "electric field gradients and quadrupole couplings", "method": {"name": "r²SCAN", "program": "dft", "known_error": "In our tests on 74 crystals, none a known magnet or with a U, 83 quadrupole couplings lay typically 10% from the measured ones, but small ones can be far off, and in four salts with nearly degenerate d orbitals Fe's Mössbauer splittings were mostly 1.6 to 3 times too large."}, "notes": ["The gradients are for atoms at rest. Vzz is the tensor's principal value of largest size. A coupling is the size of eQVzz/h, for the isotope's tabulated quadrupole moment Q (Stone, IAEA, INDC(NDS)-0833, 2021). A site's number counts its element's sites in the structure's order.", "Spin–orbit coupling is left out, which can move the gradients at and beside I. In our tests it moved some heavy elements' by next to nothing, and Bi's in Bi₂Se₃ by over half.", "The gradients are those of the magnetic state, whose order, uneven filling of the orbitals or slight distortion can give a site a gradient or an asymmetry that the structure's symmetry forbids. Where it makes a site's atoms differ, the largest is given. An NQR line leaves out the hyperfine field of that order, which would split it.", "The remaining notes are on the crystal's structure and ground state.", "r²SCAN can choose the wrong magnetic order, or give one to a crystal that really has none."], "caution": "The crystal's structure or ground state is in some doubt; see the notes after the results.", "structure": {"cell": {"a": 5.598, "b": 5.124, "c": 9.278, "beta": 96.77}, "sites": [["Cu", "2a", 0.2193, 0, 0.2457], ["I", "2a", 0.2573, 0.0842, 0.9018], ["I", "2a", 0.2663, 0.5948, 0.5676], ["O", "2a", 0.0212, 0.7888, 0.6203], ["O", "2a", 0.0893, 0.3176, 0.7761], ["O", "2a", 0.1407, 0.1984, 0.067], ["O", "2a", 0.3477, 0.8019, 0.4189], ["O", "2a", 0.4574, 0.7519, 0.0869], ["O", "2a", 0.4991, 0.725, 0.7052]], "relaxed_in": "r²SCAN", "starting_structure": "a calculated one from the Materials Project"}, "values": {"sites": {"Cu": {"Vzz_1e21_V_per_m2": -16.5, "asymmetry": 0.09, "Vzz_axis": "at 82° to its shortest bond (to O)", "isotope": "63Cu", "quadrupole_coupling_size_MHz": 87.7, "highest_NQR_line_MHz": 43.9}, "I1": {"Vzz_1e21_V_per_m2": -53.8, "asymmetry": 0.19, "isotope": "127I", "quadrupole_coupling_size_MHz": 895, "highest_NQR_line_MHz": 267}, "I2": {"Vzz_1e21_V_per_m2": -53.6, "asymmetry": 0.17, "isotope": "127I", "quadrupole_coupling_size_MHz": 892, "highest_NQR_line_MHz": 266}, "O1": {"Vzz_1e21_V_per_m2": 14.1, "asymmetry": 0.15, "isotope": "17O", "quadrupole_coupling_size_MHz": 8.7, "highest_NQR_line_MHz": 2.6}, "O2": {"Vzz_1e21_V_per_m2": 14.0, "asymmetry": 0.61, "isotope": "17O", "quadrupole_coupling_size_MHz": 8.7, "highest_NQR_line_MHz": 2.45}, "O3": {"Vzz_1e21_V_per_m2": 14.4, "asymmetry": 0.53, "isotope": "17O", "quadrupole_coupling_size_MHz": 8.94, "highest_NQR_line_MHz": 2.56}, "O4": {"Vzz_1e21_V_per_m2": 14.7, "asymmetry": 0.34, "isotope": "17O", "quadrupole_coupling_size_MHz": 9.1, "highest_NQR_line_MHz": 2.67}, "O5": {"Vzz_1e21_V_per_m2": 15.2, "asymmetry": 0.29, "isotope": "17O", "quadrupole_coupling_size_MHz": 9.38, "highest_NQR_line_MHz": 2.77}, "O6": {"Vzz_1e21_V_per_m2": 13.3, "asymmetry": 0.43, "isotope": "17O", "quadrupole_coupling_size_MHz": 8.2, "highest_NQR_line_MHz": 2.38}}}, "ground_state": {"method": "r²SCAN", "program": "dft", "energy_above_hull_meV_per_atom": 0, "magnetic_order": "antiferromagnetic"}, "notes_on_the_results": {"notes": ["Among the atoms of Cu, Vzz lies along 2 different directions.", "By Löwdin's projections, Cu's d orbitals hold 9.24 electrons, and dxy + dx²−y² − (dxz + dyz)/2 − dz² is −0.65, with z along the axis of Vzz. These counts move charge from anions to cations, so they compare only between sites with like neighbours, and to about 0.03 electron. A positive imbalance makes Vzz more positive, but uneven p orbitals, which aren't counted, often outweigh it.", "The remaining notes are on the crystal's structure and ground state.", "Without a U, the gap in r²SCAN of a compound with moments on an open d shell can be several times too narrow."]}, "run_times": {"this_property": ["r²SCAN single point with electric field gradients (36 atoms, 84 k-points, spin-polarised): 81 s on 16 vCPUs (AMD EPYC).", "r²SCAN single point (36 atoms, 84 k-points, spin-polarised): 87 s on 16 vCPUs (AMD EPYC).", "Together these used 45 vCPU-minutes."]}}